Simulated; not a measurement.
{"formula": "TiNBr", "space_group": "Pmmn", "property": "point defect", "of": {"defect": "C on N's site"}, "method": {"name": "HSE06 supercell at one k-point, with the atoms held where r²SCAN+rVV10 left them after a search in PBEsol, and corrected for its size", "program": "VASP 6.6.1, with our DFT code for the band gap and the permittivities, and pydefect 0.10.1 for the correction"}, "notes": ["Charges from +3 to −1 were calculated, in a supercell of 48 atoms whose images lie 10.3 Å apart. There, at one mean-value k-point, away from Γ, VASP relaxed 15 defect structures with PBEsol, and then, with r²SCAN+rVV10, the best at each charge that the defect held. A relaxation stops, often at its first step in the second functional, once it is predicted to gain under 4 meV more in the first or 8 meV in the second, and that gain is counted. One that runs out of steps may have up to 50 meV left. The size correction (after Kumagai and Oba) uses a static permittivity of 5 to 78 by axis."], "caution": "Some of these results are doubtful; see the notes after them.", "values": {"host_band_gap_eV": 1.6}, "structure": {"origin_choice": 2, "cell": {"a": 3.354, "b": 3.913, "c": 8.333}, "sites": [["Ti", "2a", 0.25, 0.25, 0.0903], ["N", "2b", 0.25, 0.75, 0.041], ["Br", "2b", 0.25, 0.75, 0.6718]], "relaxed_in": "r²SCAN+rVV10", "starting_structure": "a measured one from the Crystallography Open Database"}, "ground_state": {"method": "r²SCAN+rVV10", "program": "our DFT code", "energy_above_hull_meV_per_atom": 0, "magnetic_order": "none"}, "notes_on_the_results": {"notes": ["VASP then ran HSE06 on four of the defect's structures and on the perfect cell, with the atoms held. Those are the states that were stable in r²SCAN or might become so, and the hybrid hasn't tested any other charge. The valence-band top is the perfect cell's highest level, moved by r²SCAN's step from its k-point to the true top, and the gap of 1.6 eV is HSE06's by our DFT code.", "As the Fermi level rises through the gap, the defect's charge seems to go from +3 to −1. (+3/−1) isn't settled: at a charge of +2, the search for a trapped electron found only one that has at most a quarter of its orbital on any one atom, and whose depth this method can't give. Such a carrier can still be a small polaron that one atom shares with its neighbours. By r²SCAN or r²SCAN+rVV10, with the self-interaction taken out, most that we examined had over two thirds of their orbital on seven atoms. Whatever that state's energy, the charges +3 and +1 cross 1.28 eV above the valence-band top and 0.32 eV below the conduction-band bottom. The charge of −1 may not be stable at all, since the state at a charge of +2 may lie lower.", "Counting from the valence-band top, the study from r²SCAN+rVV10's energies, in the same gap, has (+3/−1) unsettled at 0.88 eV.", "At a charge of −1, it has 4 Ti at 2.01 Å, where N had 4 Ti at 2.00 Å. At a charge of +3, it has 1 N at 1.29 Å and 2 Ti at 2.08 to 2.12 Å, where N had 4 Ti at 2.00 Å (of which 2 Ti are now 2.36 to 2.60 Å away), and lies 0.6 Å off the site, and one N atom has moved 0.8 Å towards the defect's site.", "These further numbers aren't settled. By HSE06's own states, at +3, +1, 0 and −1, (+3/−1) lies 0.57 eV below the conduction-band bottom.", "No charge more positive than +3 was calculated, though it may reach one, so a level may be missing. Only the nearest neighbours are listed, so longer bonds may be left out.", "The remaining notes are on the crystal's structure and ground state.", "At its size, the gap in r²SCAN+rVV10 is typically 20 to 40% too narrow, by our tests, and can be under half the real one."], "on_the_method": {"known_error": "Only two deep acceptors' levels were checked, which were 0.06 and 0.13 eV deeper than measured."}}, "run_times": {"this_property": ["Our DFT code, r²SCAN single point, 2 runs (6 atoms): 5 s (336 k-points) and 7 s (80 k-points) on 4 vCPUs.", "Our DFT code, r²SCAN single point with band energies, 2 runs (6 atoms, 210 k-points): 4 s (bands at 12 k-points) and 13 s (bands at 219 k-points) on 4 vCPUs.", "Our DFT code, HSE06 single point (6 atoms, 128 k-points): 12 s on 16 vCPUs (Intel Xeon).", "Our DFT code, r²SCAN single point with band energies (6 atoms, 216 k-points, bands at 4 k-points): 7 s on 4 vCPUs (Intel Xeon).", "Our DFT code, r²SCAN DFPT Γ-point phonons, permittivity and Born charges with their ground state (6 atoms, 210 k-points, 1,666-point k-mesh for the density and further k-points of its own for the field's response): 2.3 min on 16 vCPUs (Intel Xeon).", "pydefect, finite-size charge corrections, 24 runs: 2 to 4 s each on 4 vCPUs (Intel Xeon), summing to 55 s.", "Its runs, timed or not, include those on the perfect crystal, and the semilocal search for the defect's structures."]}}